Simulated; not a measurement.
{"formula": "C12H12BrNO5", "space_group": "P2_1", "property": "spin–orbit splittings at the band edges", "method": {"name": "r²SCAN with spin–orbit coupling", "program": "dft", "known_error": "In our tests on 11 semiconductors with no atom heavier than tellurium, r²SCAN's split-off energies were typically 5% under the measured ones (in Carrier and Wei, arXiv:cond-mat/0403409), while its gaps are usually too narrow, and its spin splittings have had only one test against measurement (Sakano et al., arXiv:1205.3005)."}, "notes": ["The bands, and so the gap, were made self-consistent with spin–orbit coupling, with no atom moved.", "Coordinates of k are in the reciprocal axes of the conventional cell.", "The remaining notes are on the crystal's structure and ground state.", "In a crystal of molecules, the gap in r²SCAN+rVV10 was typically 35 to 45% narrower than by G₀W₀ in our tests."], "structure": {"cell": {"a": 11.19, "b": 5.263, "c": 11.081, "beta": 108.09}, "sites": [["C", "2a", 0.0217, -0.0173, 0.179], ["C", "2a", 0.0737, 0.2087, 0.2366], ["C", "2a", 0.0776, 0.8449, 0.1038], ["C", "2a", 0.1338, 0.8543, 0.5393], ["C", "2a", 0.1852, 0.2938, 0.2208], ["C", "2a", 0.1877, 0.9338, 0.087], ["C", "2a", 0.2288, 0.7208, 0.4903], ["C", "2a", 0.245, 0.1571, 0.1473], ["C", "2a", 0.3616, 0.2322, 0.127], ["C", "2a", 0.4052, 0.9809, 0.5798], ["C", "2a", 0.4538, 0.3813, 0.1996], ["C", "2a", 0.4637, 0.5, 0.3252], ["H", "2a", 0.0272, 0.3189, 0.2914], ["H", "2a", 0.0343, 0.6719, 0.0581], ["H", "2a", 0.0393, 0.8131, 0.4763], ["H", "2a", 0.1413, 0.7875, 0.6345], ["H", "2a", 0.1479, 0.0592, 0.5422], ["H", "2a", 0.216, 0.5156, 0.4855], ["H", "2a", 0.2233, 0.4736, 0.2624], ["H", "2a", 0.2291, 0.7947, 0.3984], ["H", "2a", 0.2319, 0.8288, 0.028], ["H", "2a", 0.3778, 0.1528, 0.043], ["H", "2a", 0.4043, 0.3875, 0.3673], ["H", "2a", 0.4974, 0.8595, 0.3474], ["O", "2a", 0.3558, 0.7515, 0.578], ["O", "2a", 0.3565, 0.1567, 0.5118], ["O", "2a", 0.3691, 0.1051, 0.7928], ["O", "2a", 0.4227, 0.755, 0.3157], ["O", "2a", 0.4292, 0.8175, 0.9392], ["N", "2a", 0.4418, 0.9356, 0.8486], ["Br", "2a", 0.1314, 0.3596, 0.8037]], "relaxed_in": "r²SCAN+rVV10", "starting_structure": "a measured one from the Crystallography Open Database"}, "values": {"r²SCAN_gap_without_the_coupling_eV": 2.45, "r²SCAN_gap_with_the_coupling_eV": 2.44, "valence_top_at": "near k = (0, 0.46, 0)", "conduction_bottom_at": "near k = (0, 0.33, 0.5)", "valence_spin_splitting_meV": 8, "valence_spin_splitting_coefficient_α_eV_Å": 0.1, "conduction_spin_splitting_meV": 0}, "ground_state": {"method": "r²SCAN+rVV10", "program": "dft", "energy_above_hull_meV_per_atom": 368, "magnetic_order": "none"}, "notes_on_the_results": {"notes": ["Without the coupling, neither edge is a threefold level that lies clear of the other bands, so no split-off energy is given.", "Spins at the valence edge: the band's two branches lie 8.3 meV apart. The edge lies 0.050 Å⁻¹ from the zone-boundary point k = (0, 0.5, 0), where time reversal makes them meet, and 2.7 meV higher than the band there. Near that point they part by 2αk, with a linear coefficient α of 0.10 eV Å along [0 1 0] and next to nothing across it. The spins keep mostly to one axis, along [0 1 0]. Their component along it makes up 100% of their squared length, with each direction of k weighted by its splitting squared. Rashba's pattern makes up 0% of the spins' squared length, with the same weights.", "Spins at the conduction edge: the band's two branches lie within 1 meV of each other. The edge lies 0.199 Å⁻¹ from the zone-boundary point k = (0, 0.5, 0.5), where time reversal makes them meet, and 21 meV lower than the band there. That is more than the splitting, so the edge has been moved by something else, and no linear coefficient describes it.", "The remaining notes are on the crystal's structure and ground state.", "Its volume ends 6% smaller than in the measured structure from which it began. The calculation leaves out thermal and zero-point expansion."]}, "run_times": {"this_property": ["r²SCAN single point, 2 runs (62 atoms): 13 s (16 k-points) and 27 s (72 k-points) on 16 vCPUs (Intel Xeon).", "r²SCAN single point with band energies, 3 runs (62 atoms, 16 k-points): from 18 s (bands at 30 k-points) to 43 s (bands at 61 k-points) on 16 vCPUs (Intel Xeon), summing to 90 s.", "r²SCAN+SOC single point with band energies (62 atoms, 16 k-points, with a search for the band edges over many further k-points): 2.3 min on 16 vCPUs (Intel Xeon).", "Together these used 72 vCPU-minutes."]}}